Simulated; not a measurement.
{"formula": "Mg6In2N", "space_group": "Fm-3m", "property": "Bader charges", "method": {"name": "r²SCAN, with Bader's analysis of the density", "program": "our DFT code", "known_error": "In our tests on over 100 crystals, our DFT code's and VASP's mean charges of an element differed by 0.01 e in the median, and by about 0.3 e at most, in perchlorates, where our DFT code's match a calculation with all the electrons."}, "notes": ["A Bader charge is not an oxidation state: in a salt it's usually smaller, and in an alloy it also counts how the atoms share the space.", "Our own script averages the atoms' charges, and gives any maximum of the density on a bond between two like atoms of a non-metal or metalloid to those atoms.", "Electrons between the atoms, as in an electride, count as an atom's unless the density has a maximum there."], "values": {"mean_charges_e": {"Mg": 1.45, "In": -3.04, "N": -2.59}, "mean_basin_volumes_Å3": {"Mg": 7.8, "In": 51.9, "N": 21.5}}, "structure": {"cell": {"a": 8.832}, "sites": [["Mg", "24e", 0.244, 0, 0], ["In", "8c", 0.25, 0.25, 0.25], ["N", "4a", 0, 0, 0]], "relaxed_in": "r²SCAN", "starting_structure": "a calculated one from the Alexandria database"}, "ground_state": {"method": "r²SCAN", "program": "our DFT code", "energy_above_hull_meV_per_atom": 38, "magnetic_order": "none"}, "run_times": {"this_property": ["Our DFT code, r²SCAN single point with Bader charges (9 atoms, 8×8×8 k-mesh): 12 s on 4 vCPUs (AMD EPYC)."]}}